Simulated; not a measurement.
{"formula": "Cr3MnAs4", "space_group": "P2/m", "property": "electric field gradients and quadrupole couplings", "method": {"name": "r²SCAN", "program": "dft", "known_error": "In our tests on 74 crystals, none a known magnet or with a U, 83 quadrupole couplings lay typically 10% from the measured ones, but small ones can be far off, and in four salts with nearly degenerate d orbitals Fe's Mössbauer splittings were mostly 1.6 to 3 times too large."}, "notes": ["The gradients are for atoms at rest. Vzz is the tensor's principal value of largest size. A coupling is the size of eQVzz/h, for the isotope's tabulated quadrupole moment Q (Stone, IAEA, INDC(NDS)-0833, 2021). A site's number counts its element's sites in the structure's order.", "The gradients are those of the magnetic state, whose order, uneven filling of the orbitals or slight distortion can give a site a gradient or an asymmetry that the structure's symmetry forbids. Where it makes a site's atoms differ, the largest is given. An NQR line leaves out the hyperfine field of that order, which would split it.", "The remaining notes are on the crystal's structure and ground state.", "r²SCAN puts the magnetic metals Cr, Fe and Co too low in energy beside many of their compounds, so one that has been made can seem unstable, most of all where that element is among its competing phases.", "r²SCAN can give a metal moments that are too large, or that the real one lacks, and can choose the wrong order.", "r²SCAN's large moments on Cr made several metals' volumes over 5% too large in our tests."], "caution": "Some of these results are doubtful; see the notes after them.", "structure": {"cell": {"a": 5.948, "b": 3.652, "c": 6.329, "beta": 90.09}, "sites": [["Cr", "1a", 0, 0, 0], ["Cr", "1d", 0.5, 0, 0], ["Cr", "1f", 0, 0.5, 0.5], ["Mn", "1h", 0.5, 0.5, 0.5], ["As", "2m", 0.249, 0, 0.3322], ["As", "2n", 0.2483, 0.5, 0.8346]], "relaxed_in": "r²SCAN", "starting_structure": "a calculated one from the Open Quantum Materials Database"}, "values": {"sites": {"Cr1": {"Vzz_1e21_V_per_m2": -2.11, "asymmetry": 0.17, "isotope": "53Cr", "quadrupole_coupling_size_MHz": 7.65, "highest_NQR_line_MHz": 3.84}, "Cr2": {"Vzz_1e21_V_per_m2": -2.22, "asymmetry": 0.18, "isotope": "53Cr", "quadrupole_coupling_size_MHz": 8.04, "highest_NQR_line_MHz": 4.04}, "Cr3": {"Vzz_1e21_V_per_m2": -1.09, "asymmetry": 0.28, "isotope": "53Cr", "quadrupole_coupling_size_MHz": 3.96, "highest_NQR_line_MHz": 2.01}, "Mn": {"Vzz_1e21_V_per_m2": -2.26, "asymmetry": 0.12, "isotope": "55Mn", "quadrupole_coupling_size_MHz": 18.1, "highest_NQR_line_MHz": 5.4}, "As1": {"Vzz_1e21_V_per_m2": -3.23, "asymmetry": 0.38, "Vzz_axis": "towards a neighbouring Cr", "isotope": "75As", "quadrupole_coupling_size_MHz": 24.3, "highest_NQR_line_MHz": 12.4}, "As2": {"Vzz_1e21_V_per_m2": 3.44, "asymmetry": 0.11, "Vzz_axis": "towards a neighbouring Mn", "isotope": "75As", "quadrupole_coupling_size_MHz": 25.9, "highest_NQR_line_MHz": 13.0}}}, "ground_state": {"method": "r²SCAN", "program": "dft", "energy_above_hull_meV_per_atom": 2, "magnetic_order": "ferromagnetic"}, "notes_on_the_results": {"notes": ["By Löwdin's projections, As1's p orbital along the axis of Vzz holds 1.34 electrons, and the two across it 1.31 each on average; As2's p orbital along the axis of Vzz holds 1.29 electrons, and the two across it 1.32 each on average. These counts move charge from anions to cations, so they compare only between sites with like neighbours, and to about 0.03 electron. In our tests an imbalance of under 0.2 electron followed the gradient poorly.", "At Cr1, Cr2, Cr3 and Mn, a coarser mesh of k-points may change the gradient by up to a quarter, or by 0.04 × 10²¹ V/m² where it is small.", "The remaining notes are on the crystal's structure and ground state.", "The crystal's relaxation began in space group Pm with 8 atoms in the primitive cell, and ended within 0.03 Å of the higher symmetry of space group P2/m."]}, "run_times": {"this_property": ["r²SCAN single point with electric field gradients, 2 runs (8 atoms, spin-polarised): 2.4 min (1,350 k-points) and 4.7 min (2,772 k-points) on 16 vCPUs (AMD EPYC).", "r²SCAN single point (8 atoms, 660 k-points, spin-polarised): 1.8 min on 16 vCPUs (AMD EPYC).", "Together these used 2.4 vCPU-hours."]}}